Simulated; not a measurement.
{"formula": "TiTa2Ru3", "space_group": "P4/mmm", "property": "magnetic ground state among collinear orders", "method": {"name": "r²SCAN", "program": "dft", "known_error": "On metals with no moment on V to Ni or in an f shell in our tests, it told rightly whether a magnet has a net moment or is an antiferromagnet in 4 of 7, gave moments to 7 of 18 that have no magnetic order, and made weak magnets' moments several times too large. Its competing phases and elements may have used any of our builds. Put on one zero, their energies agreed within 0.13 meV per atom in nine of ten, but about one magnetic run in fifty ended in another state."}, "notes": ["The moments are spins alone, and a site's is that within a sphere whose radius is about 0.4 of its atom's shortest bond.", "A label such as Ru1 counts that element's sites, in the structure's order.", "The values with spin–orbit coupling rest on a further run, with no atom moved and the spins started along c. All the others leave it out."], "caution": "Some of these results are doubtful; see the notes after them.", "values": {"magnetic_order": "antiferromagnetic", "kind_of_order_is_decided_in_this_method": false, "net_moment_μB_per_formula_unit": 0.0, "site_moments_μB": {"Ru1": [0.22, -0.22], "Ru2": [0.04, -0.04]}, "with_spin_orbit": {"sizes_of_spin_moments_μB": {"Ru": {"from": 0.05, "to": 0.25}}}, "without_it_on_the_same_k_points": {"sizes_of_spin_moments_μB": {"Ru": {"from": 0.05, "to": 0.25}}}, "list_of_orders": [{"order": "the ground state's order (spins opposed in all of the Ru1–Ru1 pairs at 9.72 Å)", "energy_meV_per_magnetic_atom": -2.2}, {"order": "parallel spins", "energy_meV_per_magnetic_atom": 0}, {"order": "no moments", "energy_meV_per_magnetic_atom": 1.3}]}, "structure": {"cell": {"a": 3.068, "c": 9.721}, "sites": [["Ti", "1a", 0, 0, 0], ["Ta", "2g", 0, 0, 0.3277], ["Ru", "1d", 0.5, 0.5, 0.5], ["Ru", "2h", 0.5, 0.5, 0.1576]], "relaxed_in": "r²SCAN", "starting_structure": "a calculated one from the Alexandria database"}, "ground_state": {"method": "r²SCAN", "program": "dft", "energy_above_hull_meV_per_atom": 53}, "notes_on_the_results": {"notes": ["By their coarse meshes of k-points, the list's energies can be several meV off.", "The magnetic order is undecided, since the lowest states are too close to rank with confidence. The values are for one of them. Spins are parallel out to 9.70 Å, and opposed in all of the Ru1–Ru1 pairs at 9.72 Å and in all at 10.19 Å. The spins form alternating (001) layers, 9.7 Å apart. DFT often gives a metal weak moments that the real one lacks, so this one's may not be real.", "This is the lowest state found from seven collinear starts. The list's distances and energies, per magnetic atom, are from rougher runs with fewer k-points, on the structure relaxed from parallel spins. With the full k-points, and relaxed only where that promised a gain, this state lies 1.6 meV per magnetic atom below the state without moments. Relaxing this order promised next to no gain, so its structure is the one to which the parallel start relaxed. The atoms that count as magnetic here are 1/3 of the Ru."]}}